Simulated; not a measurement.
{"material": "amorphous SiO₂/largely crystalline HfO₂ with an oxide layer of 50% Ge and 50% Li, at 3.6×10¹⁴ cations/cm²", "family": "thinner and thicker dipole layers between amorphous silica and largely crystalline hafnia", "design": {"dopant": "Li", "codopant": "Ge", "share": 50, "cations": 4}, "added_cations_1e14_per_cm2": {"Ge": 1.81, "Li": 1.81}, "method": "Learned potentials made this structure. NEP89 quenched the two films, and PET-MAD relaxed them, and then, with every mass set to 25 u, melted the middle of the stack at 5000 K, held it at 3200 K for 4.5 ps, cooled it to 1400 K in 9 ps and then to 100 K, and relaxed it. r²SCAN at 500 eV (PAW, Γ point, dipole correction) then relaxed it for up to 12 steps, towards 0.12 eV/Å. Atoms tagged 0 stayed where the potentials put them, and those tagged 2 moved as one body. The undoped stacks' and crystalline oxides' values were calculated beforehand in the DFT code, with the same PAW files. A threshold shift is the vacuum step of a blank, which is the same stack with a layer of HfO₂, less this stack's. The blank's layer has as many cations as this one. What HSE06 adds to the blank is taken from a blank with eight. No cell was tested for whether bonds still join the silica to the hafnia.", "check_against_measurements": "At this dose the method failed its check. With La, Al and Y, mean shifts from the blank were 0.165 V off, where predicting no shift gives 0.166, though the three came out in the measured order. From the stack with no layer, which wasn't the check's zero, they were 0.05 V off. The measured values were interpolated or scaled from other doses, and the other elements and quantities are unchecked at this one. No measured shift was compared for Ge. No measured shift was compared for Li.", "limits": "There is no silicon channel, gate metal or fixed charge, and the layer was put at the interface by hand. The potentials have no explicit long-range electrostatics. PET-MAD's energies favour large dipoles more than r²SCAN's do, so it probably exaggerates differences between layers. The slab's free faces can set its gap. The melt's height is fixed by an assumed volume for each oxide, which the added thickness mostly repeats.", "note": "This is one small glass. Its step scatters from glass to glass by 0.6 to 1.2 V, depending on the layer, so only the mean of many is a prediction. A state's shares are as the DFT code divides it among the atoms, and another division would give other shares.", "zero_of_the_shifts": "The blank only adds HfO₂ to HfO₂, which should shift nothing, yet its vacuum step lies 0.21 ± 0.05 V from that of the stack with no layer, for an unknown cause. So the zero of these shifts is unsure by about that much, and those from the blank were mostly more negative than the measured ones.", "threshold_shift_of_all_cells_V": {"mean": -0.476, "standard_error": 0.076, "cells": 126, "mean_from_the_stack_with_no_layer": -0.257}, "r2SCAN": {"vacuum_step_hafnia_less_silica_eV": 0.2, "slab_gap_eV": 3.627, "highest_filled_state_shares": {"Si": 0.0, "O": 0.95, "Hf": 0.05, "Ge": 0.0, "Li": 0.0}, "lowest_empty_state_shares": {"Si": 0.11, "O": 0.6, "Hf": 0.2, "Ge": 0.07, "Li": 0.02}, "threshold_shift_V": -2.063, "largest_force_left_eV_per_angstrom": 0.112, "dopants": {"Ge": {"effective_coordination_number": 4.56, "oxygen_bond_angstrom": 1.828, "share_of_its_oxygens_on_Si": 0.2, "share_of_its_oxygens_on_Hf": 0.8}, "Li": {"effective_coordination_number": 2.61, "oxygen_bond_angstrom": 1.948, "share_of_its_oxygens_on_Si": 0.83, "share_of_its_oxygens_on_Hf": 0.5}}, "Si_O_Si_bridges": 43, "oxygens_on_one_Si": 10, "O_O_bonds": 0}, "structure_from_the_learned_potentials": {"cell_angstrom": [10.5, 10.5, 27.0], "elements": "Si O Si O O O O O O Si O O O O Si Si O Si O Si O O O O Si O Si Si O O Si O O Si Si Si O O O Si O Si O O O Si Si Si Si O O O O O O O O O O O Si Si O O Si O O Si O O O O Hf O O O O O O O O O O O Hf Hf Hf O Hf O O O O O Hf Hf O O Hf O Hf O O O Hf O O O O Hf Hf O O Hf O O O O Hf Hf O O Hf Hf O O Hf O O Hf O O O Hf Hf O O O Hf O Hf O Hf O Ge O O O O Li Li Ge O", "tags": "111010101100101011100001100001100000100110101101111001101110001000011100111121222112111212221112212122221211222122212111211211122111122112212222111111111", "positions_angstrom": [[5.067, 0.281, 12.814], [9.144, 2.772, 12.206], [2.211, 8.614, 11.503], [9.895, 1.526, 6.051], [6.419, 3.163, 12.48], [2.95, 8.216, 5.329], [3.299, 8.26, 12.669], [3.954, 6.67, 8.754], [1.412, 1.236, 13.583], [2.705, 0.978, 14.5], [7.539, 0.433, 5.283], [5.524, 9.154, 5.254], [4.437, 4.541, 14.381], [8.316, 4.594, 7.695], [6.68, 9.005, 10.742], [4.426, 3.384, 8.577], [3.046, 3.618, 12.303], [7.206, 4.565, 8.888], [2.073, 2.221, 10.392], [0.412, 2.685, 6.594], [1.203, 8.597, 7.24], [1.874, 0.763, 8.219], [1.94, 2.366, 6.178], [7.209, 5.988, 9.634], [8.081, 6.327, 10.969], [10.326, 4.081, 6.029], [7.068, 9.426, 5.724], [8.041, 10.284, 8.324], [0.317, 2.795, 8.223], [5.634, 8.383, 9.707], [3.065, 3.775, 13.924], [9.375, 7.399, 7.275], [2.1, 6.208, 6.824], [9.219, 7.242, 5.657], [4.06, 9.236, 5.984], [2.875, 1.327, 7.029], [9.685, 1.032, 16.254], [3.12, 4.274, 8.249], [8.546, 5.795, 5.332], [7.784, 3.573, 11.769], [5.813, 9.644, 11.944], [1.636, 7.568, 6.051], [1.193, 9.833, 11.74], [5.764, 4.244, 8.224], [7.688, 3.484, 10.057], [3.451, 2.505, 11.211], [8.265, 1.59, 6.16], [4.191, 8.25, 9.027], [0.498, 6.762, 10.268], [4.53, 3.047, 10.142], [7.579, 10.1, 9.871], [0.289, 7.352, 5.124], [3.415, 0.221, 5.985], [9.646, 6.027, 10.663], [3.046, 8.786, 10.07], [9.588, 9.929, 7.988], [7.686, 7.86, 11.326], [4.081, 1.15, 11.848], [0.491, 3.089, 17.512], [7.849, 1.303, 7.738], [10.303, 8.498, 8.038], [2.657, 5.803, 8.298], [1.383, 5.855, 9.284], [7.112, 9.356, 7.356], [8.732, 4.411, 6.151], [4.313, 8.902, 7.535], [8.168, 8.371, 5.123], [1.03, 1.683, 9.275], [10.28, 1.171, 10.153], [0.021, 8.137, 9.562], [4.19, 2.051, 7.674], [7.878, 3.098, 5.658], [5.997, 8.148, 16.931], [6.316, 6.211, 16.329], [8.181, 5.861, 18.265], [6.648, 9.213, 15.452], [0.883, 4.35, 21.876], [5.808, 3.702, 16.595], [4.384, 4.35, 21.876], [0.884, 9.599, 21.877], [9.636, 1.941, 19.867], [4.422, 1.335, 18.049], [3.675, 2.285, 14.429], [7.884, 9.598, 21.876], [0.637, 9.957, 16.482], [4.406, 5.353, 16.32], [8.162, 10.422, 15.214], [4.385, 9.598, 21.876], [2.666, 7.48, 17.849], [6.135, 9.916, 20.057], [6.133, 1.943, 19.867], [9.635, 9.915, 20.056], [7.735, 8.376, 17.854], [2.27, 0.864, 16.054], [1.057, 4.836, 16.551], [2.633, 8.448, 21.447], [4.381, 7.158, 21.814], [4.212, 6.037, 18.196], [9.635, 3.199, 21.449], [9.098, 0.073, 13.425], [4.385, 5.783, 20.346], [7.886, 4.349, 21.877], [7.887, 7.157, 21.817], [4.386, 1.909, 21.823], [9.427, 7.401, 17.719], [2.634, 4.668, 20.058], [3.866, 10.307, 14.02], [1.382, 7.202, 11.515], [9.635, 4.663, 20.054], [6.135, 3.198, 21.45], [9.635, 8.448, 21.448], [8.216, 3.194, 17.693], [0.884, 7.157, 21.821], [4.386, 0.536, 20.351], [2.629, 7.194, 19.863], [9.685, 5.713, 16.167], [0.885, 1.908, 21.822], [8.01, 0.833, 18.275], [6.142, 2.886, 14.479], [10.432, 0.847, 12.265], [2.636, 1.946, 19.868], [1.647, 4.18, 14.559], [7.828, 4.84, 16.572], [2.634, 3.2, 21.451], [0.828, 0.721, 18.222], [1.872, 8.948, 15.159], [2.532, 2.056, 17.76], [6.136, 4.666, 20.058], [6.135, 7.192, 19.865], [6.366, 2.031, 17.727], [7.844, 3.852, 14.76], [2.972, 3.806, 16.975], [6.88, 1.454, 15.895], [7.886, 0.533, 20.349], [0.884, 5.785, 20.347], [9.482, 8.962, 15.986], [4.51, 7.478, 15.193], [7.884, 1.907, 21.819], [0.886, 0.536, 20.35], [0.835, 8.499, 17.813], [7.887, 5.783, 20.347], [9.638, 7.191, 19.865], [6.134, 8.448, 21.447], [2.636, 9.92, 20.059], [3.347, 8.448, 14.409], [0.918, 5.956, 18.238], [6.181, 0.982, 13.667], [4.169, 8.733, 17.622], [7.846, 5.204, 12.101], [9.494, 3.876, 13.817], [9.038, 2.395, 9.294], [9.56, 1.935, 17.872], [2.496, 6.263, 16.202]]}, "structure_after_r2SCAN": {"cell_angstrom": [10.5, 10.5, 27.0], "elements": "Si O Si O O O O O O Si O O O O Si Si O Si O Si O O O O Si O Si Si O O Si O O Si Si Si O O O Si O Si O O O Si Si Si Si O O O O O O O O O O O Si Si O O Si O O Si O O O O Hf O O O O O O O O O O O Hf Hf Hf O Hf O O O O O Hf Hf O O Hf O Hf O O O Hf O O O O Hf Hf O O Hf O O O O Hf Hf O O Hf Hf O O Hf O O Hf O O O Hf Hf O O O Hf O Hf O Hf O Ge O O O O Li Li Ge O", "tags": "111010101100101011100001100001100000100110101101111001101110001000011100111121222112111212221112212122221211222122212111211211122111122112212222111111111", "positions_angstrom": [[5.22, 0.42, 12.802], [9.239, 2.894, 12.149], [2.235, 8.69, 11.491], [9.895, 1.526, 6.051], [6.467, 3.22, 12.368], [2.95, 8.216, 5.329], [3.334, 8.406, 12.648], [3.954, 6.67, 8.754], [1.584, 1.374, 13.513], [2.903, 1.19, 14.413], [7.539, 0.433, 5.283], [5.524, 9.154, 5.254], [4.616, 4.787, 14.209], [8.316, 4.594, 7.695], [6.691, 9.044, 10.74], [4.426, 3.384, 8.577], [3.139, 3.747, 12.195], [7.205, 4.588, 8.876], [2.107, 2.228, 10.392], [0.412, 2.685, 6.594], [1.203, 8.597, 7.24], [1.874, 0.763, 8.219], [1.94, 2.366, 6.178], [7.226, 6.031, 9.585], [8.103, 6.378, 10.918], [10.326, 4.081, 6.029], [7.068, 9.426, 5.724], [8.041, 10.284, 8.324], [0.317, 2.795, 8.223], [5.627, 8.413, 9.727], [3.249, 4.0, 13.801], [9.375, 7.399, 7.275], [2.1, 6.208, 6.824], [9.219, 7.242, 5.657], [4.06, 9.236, 5.984], [2.875, 1.327, 7.029], [9.862, 1.37, 16.092], [3.12, 4.274, 8.249], [8.546, 5.795, 5.332], [7.85, 3.64, 11.72], [5.883, 9.718, 11.952], [1.636, 7.568, 6.051], [1.234, 9.918, 11.71], [5.764, 4.244, 8.224], [7.73, 3.52, 10.02], [3.498, 2.545, 11.192], [8.265, 1.59, 6.16], [4.196, 8.252, 9.03], [0.53, 6.806, 10.284], [4.581, 3.041, 10.116], [7.576, 10.131, 9.86], [0.289, 7.352, 5.124], [3.415, 0.221, 5.985], [9.67, 6.067, 10.636], [3.04, 8.811, 10.035], [9.588, 9.929, 7.988], [7.713, 7.902, 11.289], [4.171, 1.227, 11.84], [0.719, 3.476, 17.31], [7.849, 1.303, 7.738], [10.303, 8.498, 8.038], [2.657, 5.803, 8.298], [1.405, 5.884, 9.303], [7.112, 9.356, 7.356], [8.732, 4.411, 6.151], [4.313, 8.902, 7.535], [8.168, 8.371, 5.123], [1.047, 1.694, 9.28], [10.293, 1.193, 10.144], [0.04, 8.168, 9.562], [4.19, 2.051, 7.674], [7.878, 3.098, 5.658], [6.28, 8.337, 17.274], [6.582, 6.578, 16.208], [8.412, 6.261, 18.061], [6.836, 9.455, 15.73], [1.13, 4.791, 21.69], [6.016, 4.061, 16.42], [4.632, 4.791, 21.69], [1.131, 10.04, 21.691], [9.883, 2.382, 19.681], [4.648, 1.747, 17.9], [3.865, 2.506, 14.308], [8.131, 10.039, 21.69], [0.819, 10.342, 16.39], [4.661, 5.762, 16.093], [8.255, 10.653, 15.226], [4.633, 10.039, 21.69], [2.884, 7.917, 17.645], [6.382, 10.357, 19.871], [6.38, 2.384, 19.681], [9.883, 10.356, 19.87], [8.082, 8.818, 17.962], [2.493, 1.171, 15.968], [1.283, 5.213, 16.368], [2.881, 8.889, 21.261], [4.628, 7.599, 21.628], [4.534, 6.524, 17.973], [9.882, 3.64, 21.263], [9.215, 0.192, 13.398], [4.632, 6.224, 20.16], [8.134, 4.79, 21.691], [8.134, 7.598, 21.631], [4.633, 2.35, 21.638], [9.692, 7.808, 17.586], [2.881, 5.108, 19.872], [4.035, 10.477, 13.997], [1.406, 7.273, 11.527], [9.883, 5.104, 19.868], [6.382, 3.639, 21.264], [9.883, 8.888, 21.262], [8.451, 3.591, 17.489], [1.132, 7.598, 21.635], [4.633, 0.977, 20.165], [2.876, 7.635, 19.677], [9.926, 5.993, 15.914], [1.133, 2.349, 21.636], [8.24, 1.245, 18.102], [6.296, 3.11, 14.395], [10.532, 0.961, 12.265], [2.884, 2.387, 19.682], [1.846, 4.446, 14.423], [8.08, 5.215, 16.354], [2.882, 3.641, 21.265], [1.026, 1.152, 18.058], [2.1, 9.205, 15.216], [2.769, 2.461, 17.59], [6.383, 5.107, 19.872], [6.383, 7.632, 19.679], [6.584, 2.446, 17.584], [7.98, 4.124, 14.575], [3.212, 4.205, 16.823], [7.048, 1.765, 15.788], [8.133, 0.974, 20.163], [1.131, 6.226, 20.161], [9.694, 9.257, 15.929], [4.756, 7.715, 15.04], [8.132, 2.348, 21.633], [1.133, 0.977, 20.164], [1.07, 8.948, 17.762], [8.134, 6.224, 20.161], [9.885, 7.632, 19.679], [6.382, 8.889, 21.261], [2.883, 10.36, 19.873], [3.492, 8.628, 14.374], [1.136, 6.381, 18.037], [6.362, 1.11, 13.629], [4.408, 9.136, 17.558], [7.865, 5.268, 12.046], [9.633, 4.126, 13.673], [9.061, 2.405, 9.305], [9.789, 2.334, 17.689], [2.721, 6.64, 16.011]]}, "run_times": ["melt and quench of 2 cells with the learned potential PET-MAD, 64 runs (153 atoms): 1,897 to 5,195 s each on 4 vCPUs (AMD EPYC, Intel Xeon).", "r²SCAN relaxation, 127 runs (153 atoms): 91 to 842 s each on 16 vCPUs (AMD EPYC, Intel Xeon).", "HSE06 single point, 4 runs (153 atoms): 380 to 517 s each on 16 vCPUs (AMD EPYC)."]}